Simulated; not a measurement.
{"formula": "Hg3AsO4", "space_group": "P2_1/c", "property": "refractive index and optical absorption", "method": {"name": "r²SCAN by independent particles, moved to HSE06's gap, without excitons, local fields, phonons or spin–orbit coupling", "program": "dft", "known_error": "In our tests on 54 crystals with direct gaps over 1.2 eV, it missed the refractive index measured below the gap by 3% on average, while Abbe numbers were about a quarter too high, and absorption near the edge was often only half the measured."}, "notes": ["Local fields would lower the index and the absorption most for light polarised perpendicular to its layers. In our tests on four layered semiconductors, that index less the one within the layers was 0.2 to 0.6 too high, so a large birefringence may be half the real one, and a small one many times too small or of the wrong sign. If p, d or f levels of Hg form a band edge, spin–orbit coupling mixes them, which can brighten a weak or forbidden transition, though not one that parity forbids, and can shrink the spread between polarisations.", "The onsets share the error of HSE06's gap. In our tests on 150 semiconductors to which it gave 1 to 4 eV, HSE06 missed the measured gap by 0.3 eV on average, and was up to about 1 eV too narrow in ionic ones."], "values": {"refractive_index_at_long_wavelengths": 2.29, "electronic_permittivity": 5.23, "refractive_index_at_589_nm": 2.45, "refractive_index_at_589_nm_by_polarisation": {"along a": 2.33, "along b": 2.49, "perpendicular to the ab plane": 2.52}, "birefringence_at_long_wavelengths": 0.145, "birefringence_at_589_nm": 0.196, "abbe_number": null, "onset_of_direct_absorption_at_1_per_μm_eV": 2.72, "onset_above_band_gap_eV": 1.06, "onset_of_direct_absorption_at_10_per_μm_eV": 3.47, "direct_absorption_at_589_nm_per_μm": 0, "efficiency_of_an_ideal_solar_cell_0.5_μm_thick_by_direct_absorption_percent": 4.9}, "structure": {"cell": {"a": 8.967, "b": 5.121, "c": 14.435, "beta": 122.71}, "sites": [["Hg", "4e", 0.036, 0.1511, 0.0801], ["Hg", "4e", 0.2777, 0.1569, 0.4634], ["Hg", "4e", 0.4492, 0.6624, 0.1241], ["As", "4e", 0.2301, 0.632, 0.2737], ["O", "4e", 0.0478, 0.5241, 0.155], ["O", "4e", 0.2231, 0.5374, 0.384], ["O", "4e", 0.236, 0.5395, 0.7704], ["O", "4e", 0.4141, 0.5105, 0.2809]], "relaxed_in": "r²SCAN", "starting_structure": "a measured one from the Crystallography Open Database"}, "ground_state": {"method": "r²SCAN", "program": "dft", "energy_above_hull_meV_per_atom": 0, "magnetic_order": "none"}, "notes_on_the_results": {"notes": ["Every transition is moved up by 0.67 eV, which makes the least direct gap 2.15 eV, as in HSE06. The band gap in HSE06 is 1.66 eV, and without phonons nothing is absorbed between the two.", "The transition across r²SCAN's least direct gap, at Γ, is forbidden or nearly so: its Kane energy 2|p|²/m is under 0.01 eV. The first transition at that point whose mean Kane energy is 1 eV or more lies 0.55 eV higher.", "Direct absorption that is under 1 per μm, but can still matter in a thick piece, begins at the least direct gap of 2.15 eV.", "Some polarisation reaches 1 per μm at 2.69 eV, and at 3.28 eV all of them do, a spread of 0.60 eV. The first polarisation lies at 50° from c and the last along b, 90° apart.", "Up to 9 eV, the mean ε₂, smoothed by 0.1 eV, has a peak of 8.1 at 4.4 eV.", "The mean index rises by 0.1693 from 656 to 486 nm, for an Abbe number of 8.6, which doesn't count, since the crystal absorbs at or near those wavelengths.", "Sunlight (AM1.5G) offers 23.8 mA/cm² above the band gap of 1.66 eV, of which a film 500 nm thick on a mirror, with no reflection at its front, absorbs 4.0 by direct transitions. With only the radiative loss of a perfect absorber with that gap, a film's efficiency would be 4.9%. With so indirect a gap a real film also absorbs with a phonon's help, as silicon does, and could be far more efficient.", "The remaining notes are on the crystal's structure and ground state.", "At its size, the gap in r²SCAN is typically 20 to 40% too narrow, by our tests, and can be under half the real one."]}, "run_times": {"this_property": ["HSE06 single point with band energies (32 atoms, 30 k-points, bands at 2 k-points): 65 s on 32 vCPUs (AMD EPYC).", "r²SCAN single point with independent-particle optics (32 atoms, 36 k-points, 18-point k-mesh for the optics, 309 bands, k·p interpolation between the k-points): 77 s on 16 vCPUs (AMD EPYC).", "r²SCAN single point with independent-particle optics (32 atoms, 36 k-points, 1 k-point for the optics, 43 empty bands): 25 s on 16 vCPUs (AMD EPYC).", "Together these used 62 vCPU-minutes."]}}